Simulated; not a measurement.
{"formula": "Rb2HgHCl5", "space_group": "Cmc2_1", "property": "relaxed structure and formation energy", "method": {"name": "r²SCAN+rVV10", "program": "dft"}, "notes": ["A learned potential took the relaxation's first steps, and DFT finished it. No distortion of lower symmetry was looked for, except any that an order of spins or orbitals brings, so the crystal may be unstable against one.", "The values with spin–orbit coupling rest on a further run, with no atom moved. All the others leave it out.", "The hull is built from a list of measured and predicted phases of these elements, in the same method. Most of those were relaxed by a learned potential and then loosely by DFT, which in a few left the potential's cell as it was.", "A label such as Rb1 counts that element's sites, in the structure's order.", "The formation energy is relative to bcc Rb, solid Hg, H₂ molecules and Cl₂ molecules.", "Our list of phases has no other structure of this formula, so none was compared.", "The gap of a halide in r²SCAN+rVV10 is typically 25 to 35% too narrow, by our tests."], "structure": {"cell": {"a": 4.447, "b": 16.781, "c": 13.131}, "sites": [["Rb", "4a", 0, 0.1295, 0], ["Rb", "4a", 0, 0.1315, 0.3423], ["Hg", "4a", 0, 0.1667, 0.6542], ["H", "4a", 0, 0.4271, 0.3524], ["Cl", "4a", 0, 0.0246, 0.6672], ["Cl", "4a", 0, 0.3123, 0.6693], ["Cl", "4a", 0, 0.32, 0.0173], ["Cl", "4a", 0, 0.3244, 0.3145], ["Cl", "4a", 0, 0.4975, 0.4088]], "relaxed_in": "r²SCAN+rVV10", "before_relaxation": {"source": "a calculated one from the Alexandria database", "space_group": "Cmc2_1", "cell": {"a": 4.573, "b": 16.976, "c": 13.99}, "sites": [["Rb", "4a", 0, 0.1269, 0], ["Rb", "4a", 0, 0.131, 0.3431], ["Hg", "4a", 0, 0.1684, 0.6444], ["H", "4a", 0, 0.4181, 0.3483], ["Cl", "4a", 0, 0.0281, 0.6575], ["Cl", "4a", 0, 0.3117, 0.6668], ["Cl", "4a", 0, 0.3174, 0.0152], ["Cl", "4a", 0, 0.3248, 0.3123], ["Cl", "4a", 0, 0.4938, 0.3996]]}}, "values": {"formation_energy_eV_per_atom": -1.459, "energy_above_hull_meV_per_atom": 29, "cohesive_energy_eV_per_atom": 2.71, "band_gap_eV": 3.23, "gap_is_direct": false, "least_direct_gap_eV": 3.39, "density_g_per_cm3": 3.73, "volume_Å3_per_atom": 27.22, "magnetic_order": "none", "formation_energy_with_spin_orbit_eV_per_atom": -1.456, "band_gap_with_spin_orbit_eV": 3.19, "least_direct_gap_with_spin_orbit_eV": 3.36, "dimensions_of_bonding": 3, "is_polar": true, "nearest_neighbours_Å": {"H–Cl": 1.39, "Hg–Cl": 2.39, "Rb–Cl": 3.21}, "neighbours": {"Rb1 and Rb2": "8 Cl at 3.21 to 3.49 Å", "Hg": "6 Cl (2 at 2.39 to 2.45 and 4 at 2.87 to 3.07 Å, the nearest two 171° apart)", "H": "1 Cl at 1.39 Å, facing 1 Cl at 1.79 Å (Cl–H···Cl 164°)", "Cl1": "1 Hg at 2.39 Å and 2 Rb at 3.39 and 3.49 Å", "Cl2": "1 Hg at 2.45 Å and 4 Rb (2 at 3.29 and 2 at 3.32 Å)", "Cl3": "2 Hg at 2.87 Å (102° apart) and 3 Rb (1 at 3.21 and 2 at 3.30 Å)", "Cl4": "1 H at 1.79 Å (bonded to another atom), 2 Hg at 3.07 Å and 3 Rb (1 at 3.26 and 2 at 3.39 Å)", "Cl5": "1 H at 1.39 Å and 4 Rb (2 at 3.28 and 2 at 3.30 Å)"}, "lowest_mixture_of_other_formulas": [{"formula": "RbHgCl3", "space_group": "Pnma", "share_of_atoms": 0.556, "formation_energy_eV_per_atom": -1.474, "structure_is_by_analogy": true}, {"formula": "RbHCl2", "space_group": "I4/mcm", "share_of_atoms": 0.444, "formation_energy_eV_per_atom": -1.505, "structure_is_from": "OQMD"}], "energy_above_that_mixture_meV_per_atom": 29}, "notes_on_the_results": {"notes": ["Through its 6 Cl, Hg shares edges with 2 Hg. That count leaves out Rb.", "No moments survive from a start with parallel spins.", "The band gap is indirect, from a point near k = (0.31, 1, 0) to Γ. The least direct gap lies at Γ. Here k is in the reciprocal axes of the conventional cell."], "on_the_method": {"known_error": "On compounds with a large volume per atom in our tests, it missed measured formation enthalpies by 0.06 eV per atom and volumes by 1.7% on average. Its competing phases and elements may have used any of our builds. Put on one zero, their energies agreed within 0.13 meV per atom in nine of ten, but about one magnetic run in fifty ended in another state."}}, "run_times": {"relaxation_and_ground_state": ["The learned potential PET-MAD, first guess at the structure, which DFT may not use (18 atoms): 10 s on 4 vCPUs (AMD EPYC).", "r²SCAN+rVV10 single point, 2 runs (18 atoms): 14 s (20 k-points) and 40 s (24 k-points, spin-polarised) on 4 vCPUs (Intel Xeon).", "r²SCAN+rVV10 single point (18 atoms, 96 k-points): 18 s on 16 vCPUs (Intel Xeon).", "r²SCAN+rVV10 relaxation (18 atoms, 24 k-points, 8 steps): 22 s on 16 vCPUs (Intel Xeon).", "r²SCAN+rVV10 single point with band energies, 2 runs (18 atoms, 24 k-points): 15 s (bands at 19 k-points) and 27 s (bands at 49 k-points) on 16 vCPUs (Intel Xeon).", "r²SCAN+rVV10 single point with band energies (18 atoms, 24 k-points, bands at 6 k-points): 18 s on 4 vCPUs (Intel Xeon).", "r²SCAN+rVV10+SOC single point with band energies (18 atoms, 20 k-points, bands at 12 k-points): 28 s on 16 vCPUs (Intel Xeon).", "Together these used 35 vCPU-minutes."]}}